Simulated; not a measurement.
{"formula": "CuAlO(AsO4)", "space_group": "P2_1/c", "property": "a calculation that gave no result", "of": {"calculation": "magnetocrystalline anisotropy", "settings": {"functional": "r2SCAN", "self-consistent": false}}, "method": {"name": "magnetocrystalline anisotropy, for the crystal as relaxed in r²SCAN", "program": "dft"}, "notes": ["The remaining notes are on the crystal's structure and ground state.", "r²SCAN can choose the wrong magnetic order, or give one to a crystal that really has none."], "caution": "The crystal's structure or ground state is in some doubt; see the notes after the results.", "structure": {"cell": {"a": 7.331, "b": 10.206, "c": 5.642, "beta": 100.26}, "sites": [["Cu", "4e", 0.0395, 0.1403, 0.0898], ["Al", "4e", 0.3535, 0.178, 0.5632], ["As", "4e", 0.2267, 0.6099, 0.9222], ["O", "4e", 0.0678, 0.6941, 0.0416], ["O", "4e", 0.1279, 0.5406, 0.6533], ["O", "4e", 0.2632, 0.2224, 0.2661], ["O", "4e", 0.3045, 0.0125, 0.6131], ["O", "4e", 0.405, 0.7032, 0.8757]], "relaxed_in": "r²SCAN", "starting_structure": "a measured one from the Crystallography Open Database"}, "ground_state": {"method": "r²SCAN", "program": "dft", "energy_above_hull_meV_per_atom": 0, "magnetic_order": "antiferromagnetic"}, "notes_on_the_results": {"notes": ["The anisotropy is not settled, since second variation couldn't be solved, and self-consistent runs alone aren't made for an order of so low a symmetry. The finest k-mesh has 24 points, with a smearing of 0.05 eV.", "The remaining notes are on the crystal's structure and ground state.", "Without a U, the gap in r²SCAN of a compound with moments on an open d shell can be several times too narrow."]}, "run_times": {"this_calculation": ["r²SCAN single point with force-theorem magnetic anisotropy, stopped by an error (32 atoms, 24 k-points, spin-polarised): 87 s on 16 vCPUs (AMD EPYC).", "r²SCAN single point (32 atoms, 24 k-points, spin-polarised): 38 s on 16 vCPUs (AMD EPYC).", "pymatgen, Ewald sums of magnetic dipoles: 1 s on 4 vCPUs (AMD EPYC).", "Together these used 33 vCPU-minutes."]}}